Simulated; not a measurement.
{"formula": "SrPt2Al", "space_group": "R-3m", "property": "electric field gradients and quadrupole couplings", "method": {"name": "r²SCAN", "program": "dft", "known_error": "These runs use's own PAW data, which differ from the ground state's."}, "notes": ["The gradients are for atoms at rest. Vzz is the tensor's principal value of largest size. A coupling is the size of eQVzz/h, for the isotope's tabulated quadrupole moment Q (Stone, IAEA, INDC(NDS)-0833, 2021). A site's number counts its element's sites in the structure's order.", "Spin–orbit coupling is left out, which can move the gradients at and beside Pt. In our tests it moved some heavy elements' by next to nothing, and Bi's in Bi₂Se₃ by over half.", "We haven't compared a gradient at Pt with measurement, so the known error doesn't cover it."], "values": {"sites": {"Sr1": {"Vzz_1e21_V_per_m2": 6.85, "asymmetry": 0.0, "isotope": "87Sr", "quadrupole_coupling_size_MHz": 50.5, "highest_NQR_line_MHz": 8.42}, "Sr2": {"Vzz_1e21_V_per_m2": 1.51, "asymmetry": 0.0, "isotope": "87Sr", "quadrupole_coupling_size_MHz": 11.1, "highest_NQR_line_MHz": 1.86}, "Pt": {"Vzz_1e21_V_per_m2": -18.5, "asymmetry": 0.49, "Vzz_axis": "at 45° to its shortest bond (to Al)"}, "Al1": {"Vzz_1e21_V_per_m2": -1.49, "asymmetry": 0.0, "isotope": "27Al", "quadrupole_coupling_size_MHz": 5.26, "highest_NQR_line_MHz": 1.58}, "Al2": {"Vzz_1e21_V_per_m2": -2.6, "asymmetry": 0.0, "isotope": "27Al", "quadrupole_coupling_size_MHz": 9.21, "highest_NQR_line_MHz": 2.76}}}, "structure": {"cell": {"a": 5.726, "c": 24.248}, "sites": [["Sr", "3a", 0, 0, 0], ["Sr", "6c", 0, 0, 0.1395], ["Pt", "18h", 0.1661, 0.8339, 0.4127], ["Al", "3b", 0, 0, 0.5], ["Al", "6c", 0, 0, 0.3329]], "relaxed_in": "r²SCAN", "starting_structure": "a guess, made by putting other elements into another crystal's structure, and relaxing or resizing it with learned potentials"}, "ground_state": {"method": "r²SCAN", "program": "dft", "energy_above_hull_meV_per_atom": 6, "magnetic_order": "none"}, "notes_on_the_results": {"notes": ["By Löwdin's projections in the DFT code, Pt's d orbitals hold 9.05 electrons, and dxy + dx²−y² − (dxz + dyz)/2 − dz² is +0.12, with z along the axis of Vzz. These counts move charge from anions to cations, so they compare only between sites with like neighbours, and to about 0.03 electron. A positive imbalance makes Vzz more positive, but uneven p orbitals, which aren't counted, often outweigh it.", "The gradient at Pt is what is left of large parts that cancel.", "At Sr1, Sr2, Al1 and Al2, a coarser mesh of k-points may change the gradient by up to a quarter, or by 0.04 × 10²¹ V/m² where it is small."]}, "run_times": {"this_property": ["r²SCAN single point with electric field gradients (12 atoms, 864 k-points): 93 s on 4 vCPUs (Intel Xeon).", "r²SCAN single point with electric field gradients on a coarser k-mesh as a check (12 atoms, 392 k-points): 16 s on 4 vCPUs (Intel Xeon).", "r²SCAN single point (12 atoms, 392 k-points): 25 s on 4 vCPUs (AMD EPYC).", "Together these used 8.9 vCPU-minutes."]}}